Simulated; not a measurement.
{"formula": "Ag5AuF8", "space_group": "I-4", "property": "lattice thermal conductivity", "of": {"temperature_K": 600}, "method": {"name": "the phonons' Boltzmann equation with three-phonon, four-phonon and isotope scattering, and wave-like tunnelling between branches, on forces from r²SCAN", "program": "The DFT code, phono3py 4.13 and FourPhonon 1.3, with our own scripts for the force constants", "known_error": "In our tests near 300 K, some in PBEsol, crystals that were too anharmonic for this method or had imaginary modes came out at 0.3 to 4 times the measured value."}, "notes": ["The crystal is taken as perfectly ordered, and any mixing of its elements on one kind of site, as in a solid solution, would usually lower the conductivity, and greatly if their masses differ widely.", "An element's sites are numbered in the order in which the structure lists them.", "Wavevectors q are in the reciprocal axes of the conventional cell.", "The values leave out spin–orbit coupling.", "The remaining notes are on the crystal's structure and ground state.", "r²SCAN puts Cu's and Ag's filled d levels too high, so such a compound's gap is typically 1 to 2 eV too narrow, and can close."], "caution": "Some of these results are doubtful; see the notes after them.", "values": {"conductivity_W_per_m_K": null}, "structure": {"cell": {"a": 7.08, "c": 7.847}, "sites": [["Ag", "2a", 0, 0, 0], ["Ag", "8g", 0.1178, 0.2703, 0.6039], ["Au", "2c", 0, 0.5, 0.25], ["F", "8g", 0.0248, 0.224, 0.2594], ["F", "8g", 0.1128, 0.3146, 0.9223]], "relaxed_in": "r²SCAN", "starting_structure": "a calculated one from the Alexandria database"}, "ground_state": {"method": "r²SCAN", "program": "dft", "energy_above_hull_meV_per_atom": 45, "magnetic_order": "none"}, "notes_on_the_results": {"notes": ["The conductivity isn't settled, since in displacements as large as thermal motion's at 600 K the cubic forces are 37.3% of the harmonic ones, and we trust force constants of the lattice at rest only up to 30%. The fitted force constants give no imaginary phonon.", "Its phonons' widths are on average 50.8% of their frequencies, counting none as over 100%, where we trust this perturbation theory only up to 8%. Without four-phonon scattering, whose calculated rates are unsure once they are so high, the mean width would be 32.1%. The solution itself came to 0.49 W/(m K), as a mean over directions. That and the figures below may be far off, and count as no values. In our tests, crystals that were too anharmonic mostly came out at 0.4 to 0.9 times their measured conductivities, but CuI at 4 times. The force constants were fitted to the forces in 100 randomly displaced supercells, with Born charges found by perturbation theory with r²SCAN.", "By direction, the solution came to 0.56 W/(m K) in the plane of a and b, and 0.35 along c.", "The heat capacity is 2.88 MJ/(m³ K). In displacements as large as classical thermal motion's, the cubic forces are 37% of the harmonic ones. The strongest bonds set that figure, which says little of a loosely held atom. Over all the modes, most of which carry little heat, the phonons' widths are on average 50.8% of their frequencies, and would be 32.1% without four-phonon scattering. Four-phonon collisions make 39% of the scattering of those that carry the heat.", "Half of the heat is carried by phonons below 24 cm⁻¹, and nine tenths below 159, in a spectrum that reaches 544 and whose widest gap runs from 293 to 441. Half is carried by free paths of over 1.1 nm, in modes that hold 0.73% of the heat capacity. Half is carried by phonons that are faster than 1.00 km/s, and half by those that live longer than 0.91 ps. These medians follow whichever modes still carry the heat, so more scattering can raise them.", "By frequency, in steps of 50 cm⁻¹ from zero, the shares of the heat are 71, 14, 4, 3, 2 and 1%, with 5% above 300. By branch, counted from the lowest at each wavevector, the first 6 carry 24, 27, 14, 2, 1 and 1%, and the other 36 together 29%.", "These are the 8 modes with the largest shares of the heat on this mesh of 490 wavevectors, each with its number of equivalent wavevectors, its frequency, speed and lifetime, and their joint share: branch 2 at q = (1/7, 0, 0), ×4, 9 cm⁻¹, 1.4 km/s, 8.6 ps, 6.1%; branch 1 at q = (1/7, 0, 0), ×4, 7 cm⁻¹, 1.2 km/s, 11 ps, 6.0%; branch 3 at q = (1/7, 0, 0), ×4, 18 cm⁻¹, 2.5 km/s, 2.0 ps, 4.5%; branch 1 at q = (1/7, 0, 1/5), ×8, 12 cm⁻¹, 1.2 km/s, 3.8 ps, 4.4%; branch 2 at q = (1/7, 0, 1/5), ×8, 14 cm⁻¹, 1.3 km/s, 2.4 ps, 3.0%; branch 2 at q = (1/7, 1/7, 0), ×4, 11 cm⁻¹, 1.3 km/s, 4.9 ps, 2.6%; branch 3 at q = (1/7, 0, 1/5), ×8, 28 cm⁻¹, 1.8 km/s, 0.91 ps, 2.2%; branch 3 at q = (0, 0, 1/5), ×2, 24 cm⁻¹, 2.6 km/s, 1.3 ps, 2.1%. The modes nearest Γ also stand for the longer waves that the mesh misses, so their shares, and those of the lowest frequencies, depend on the mesh. The four-phonon rates are sampled at random, so the lifetime and share of a mode that is scattered mostly that way can be far off.", "It would be 12% higher without four-phonon scattering, the same with one isotope of each element, and the same by relaxation times. Tunnelling between modes gives 85% of it, or 0.42 W/(m K), which is left out of the shares of the heat above. Our own correction for the longest sound waves, which phono3py's mesh samples poorly, gives 2% of the conductivity. In grains of 100 nm, whose walls scatter every phonon, it is 0.49 W/(m K), or 100% as much. That includes 0.42 W/(m K) of tunnelling, which was calculated again with the walls' scattering added to the modes' widths. Of the heat in those grains, tunnelling aside, half is carried below 24 cm⁻¹ and nine tenths below 164, and the lowest three branches carry 65%. With tunnelling, the conductivity within such a grain is 0.56 W/(m K) along a, 0.56 along b and 0.35 along c. Tunnelling isn't calculated again for the mean values without four-phonon scattering and with one isotope of each element, but is held at 0.42 W/(m K).", "By the fitted force constants, the lowest optical mode at Γ is 39 cm⁻¹, moving the atoms mostly perpendicular to c, with 91% of its kinetic energy on Ag (90% on Ag2); and the lowest mode of the waves that double the cell, at q = (1/2, 1/2, 0), is 22 cm⁻¹, with 72% of its kinetic energy on Ag (72% on Ag2) and 19% on F (11% on F2). Under 40 cm⁻¹ the fit can be off by tens of cm⁻¹, and can hide a weak instability. A mode can be low because its atoms are heavy, so these shares needn't show which atom is held most loosely.", "At 600 K its phonons are strongly damped. Heat then also shifts their frequencies, which is left out, and can change the value by a third or more.", "A separate calculation of its harmonic spectrum, by frozen waves, found no imaginary mode at its own wavevectors."]}, "run_times": {"this_property": ["Drawing of randomly displaced supercells: 2 s on 4 vCPUs (AMD EPYC).", "r²SCAN single point, 104 runs: from 9 s (42 atoms, 12 k-points) to 41 s (70 atoms, 9 k-points) on 16 vCPUs, summing to 32 min.", "r²SCAN DFPT permittivity and Born charges with their ground state (14 atoms, 192 k-points, further k-points of its own for the field's response): 32 s on 16 vCPUs (AMD EPYC).", "phono3py and FourPhonon, phonon Boltzmann transport with three-phonon scattering and randomly sampled four-phonon processes, after a fit of force constants to given forces (14 atoms, 490 three-phonon q-points): 5.3 min on 16 vCPUs (AMD EPYC).", "Together these used 10 vCPU-hours."]}}